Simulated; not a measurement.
{"formula": "Ca2Au4ZnSn3", "space_group": "P-4m2", "property": "Bader charges", "method": {"name": "r²SCAN, with Bader's analysis of the density", "program": "our DFT code", "known_error": "In our tests on over 100 crystals, our DFT code's and VASP's mean charges of an element differed by 0.01 e in the median, and by about 0.3 e at most, in perchlorates, where our DFT code's match a calculation with all the electrons."}, "notes": ["Sites are numbered by element in the order of the structure's list, and are given only where an element's atoms differ by 0.05 e or more.", "A Bader charge is not an oxidation state: in a salt it's usually smaller, and in an alloy it also counts how the atoms share the space.", "Our own script averages the atoms' charges, and gives any maximum of the density on a bond between two like atoms of a non-metal or metalloid to those atoms.", "Electrons between the atoms, as in an electride, count as an atom's unless the density has a maximum there.", "The values leave out spin–orbit coupling."], "structure": {"cell": {"a": 4.494, "c": 11.403}, "sites": [["Ca", "2g", 0, 0.5, 0.2481], ["Au", "1a", 0, 0, 0], ["Au", "1b", 0.5, 0.5, 0], ["Au", "2g", 0, 0.5, 0.6305], ["Zn", "1c", 0.5, 0.5, 0.5], ["Sn", "1d", 0, 0, 0.5], ["Sn", "2g", 0, 0.5, 0.8622]], "relaxed_in": "r²SCAN", "starting_structure": "a calculated one from the Alexandria database"}, "values": {"mean_charges_e": {"Ca": 1.47, "Au": -1.05, "Zn": 0.34, "Sn": 0.3}, "charges_of_unlike_sites_e": {"Au1": -0.82, "Au2": -0.82, "Au3": -1.28, "Sn1": 0.38, "Sn2": 0.27}, "mean_basin_volumes_Å3": {"Ca": 15.5, "Au": 27.9, "Zn": 16.6, "Sn": 23.7}}, "ground_state": {"method": "r²SCAN", "program": "our DFT code", "energy_above_hull_meV_per_atom": 47, "magnetic_order": "none"}, "run_times": {"this_property": ["Our DFT code, r²SCAN single point with Bader charges (10 atoms, 384 k-points): 46 s on 4 vCPUs (AMD EPYC)."]}}